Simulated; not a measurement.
{"formula": "C16H13NO", "space_group": "P-1", "property": "effective masses", "method": {"name": "r²SCAN+rVV10 without spin–orbit coupling or phonons, as the bare bands' conductivity masses, averaged over each edge's carriers at 300 K", "program": "The DFT code and BoltzTraP2 26.3.1"}, "notes": ["A carrier's mass is the harmonic mean over directions.", "The distance to the next band is the least at one k-point, among the states within 0.1 eV of the edge.", "Coordinates of k are in the reciprocal axes of the conventional cell."], "caution": "Some of these results are doubtful; see the notes after them.", "structure": {"cell": {"a": 7.853, "b": 9.198, "c": 9.512, "alpha": 60.85, "beta": 79.52, "gamma": 69.4}, "sites": [["C", "2i", -0.0028, 0.2652, 0.4426], ["C", "2i", 0.0389, 0.7873, 0.6611], ["C", "2i", 0.0452, 0.2525, 0.1894], ["C", "2i", 0.0969, 0.7754, 0.3973], ["C", "2i", 0.1208, 0.3603, 0.3908], ["C", "2i", 0.1724, 0.3444, 0.1384], ["C", "2i", 0.206, 0.4002, 0.2416], ["C", "2i", 0.2416, 0.0207, 0.9923], ["C", "2i", 0.2649, 0.3912, 0.9845], ["C", "2i", 0.2672, 0.8842, 0.9567], ["C", "2i", 0.2967, 0.1653, 0.8817], ["C", "2i", 0.305, 0.3219, 0.8806], ["C", "2i", 0.3504, 0.8882, 0.813], ["C", "2i", 0.3805, 0.1658, 0.7369], ["C", "2i", 0.3973, 0.412, 0.7259], ["C", "2i", 0.4096, 0.03, 0.7014], ["H", "2i", 0.0002, 0.1699, 0.6983], ["H", "2i", 0.0067, 0.2183, 0.1085], ["H", "2i", 0.1373, 0.858, 0.6244], ["H", "2i", 0.1699, 0.868, 0.3686], ["H", "2i", 0.1507, 0.4023, 0.4696], ["H", "2i", 0.1962, 0.6574, 0.3961], ["H", "2i", 0.1815, 0.0108, 0.1067], ["H", "2i", 0.2234, 0.7726, 0.0441], ["H", "2i", 0.3045, 0.4707, 0.206], ["H", "2i", 0.3167, 0.5011, 0.9441], ["H", "2i", 0.373, 0.7795, 0.7881], ["H", "2i", 0.479, 0.0338, 0.5909], ["H", "2i", 0.4889, 0.3533, 0.5311], ["O", "2i", 0.436, 0.5487, 0.6756], ["N", "2i", 0.4331, 0.3156, 0.6454]], "relaxed_in": "r²SCAN+rVV10", "starting_structure": "a measured one from the Crystallography Open Database"}, "values": {"electron_mass_mₑ": 2.7, "electron_masses_by_direction_mₑ": {"at 4° from [1−10]": 1.2, "at 21° from [101]": 5.0, "at 8° from [11−1]": 17}, "electron_density_of_states_mass_mₑ": 4.4, "effective_density_of_conduction_states_at_300_K_per_cm3": 2.3e+20, "conduction_bottom_at": "zone-boundary point k = (0.5, 0.5, 0)", "distance_to_the_next_conduction_band_eV": 0.41, "hole_mass_mₑ": 4.7, "hole_masses_by_direction_mₑ": {"at 4° from [1−10]": 2.1, "at 22° from [11−1]": 9.4, "at 10° from [101]": 23}, "hole_density_of_states_mass_mₑ": 6.8, "effective_density_of_valence_states_at_300_K_per_cm3": 4.5e+20, "valence_top_at": "zone-boundary point k = (0.5, 0, 0)", "distance_to_the_next_valence_band_eV": 0.3}, "ground_state": {"method": "r²SCAN+rVV10", "program": "dft", "energy_above_hull_meV_per_atom": 160, "magnetic_order": "none"}, "notes_on_the_results": {"notes": ["The remaining notes are on the crystal's structure and ground state.", "Its volume ends 6% smaller than in the measured structure from which it began. The calculation leaves out thermal and zero-point expansion.", "In our tests on crystals of molecules, so narrow a gap in r²SCAN+rVV10 was typically 25 to 40% narrower than HSE06's, which may itself be too narrow."], "on_the_method": {"known_error": "We have no test on crystals of molecules or on bands as narrow as its holes', whose masses depend strongly on the functional, and whose real carriers often hop as small polarons."}}, "run_times": {"this_property": ["r²SCAN+rVV10 single point with band energies, 6 runs (62 atoms, 3×3×3 k-mesh): from 11 s (bands at 1 k-point) to 49 s (bands at 320 k-points) on 16 vCPUs, summing to 2.8 min.", "BoltzTraP2, band interpolation and Boltzmann transport (62 atoms, 5 bands, 488 irreducible k-points): 6 s on 4 vCPUs (AMD EPYC).", "Together these used 46 vCPU-minutes."]}}